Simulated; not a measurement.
{"formula": "Tl3Mg2PaSe6", "space_group": "C2/m", "property": "refractive index and optical absorption", "method": {"name": "r²SCAN+rVV10 by independent particles, moved to HSE06's gap, without excitons, local fields, phonons or spin–orbit coupling", "program": "dft", "known_error": "In our tests on 54 crystals with direct gaps over 1.2 eV, it missed the refractive index measured below the gap by 3% on average, while Abbe numbers were about a quarter too high, and absorption near the edge was often only half the measured."}, "notes": ["If p, d or f levels of Tl and Pa form a band edge, spin–orbit coupling mixes them, which can brighten a weak or forbidden transition, though not one that parity forbids. r²SCAN+rVV10 misplaces the f levels of Pa, so the transitions from or to them are unreliable.", "The onsets share the error of HSE06's gap. In our three tests on gaps that end in an empty f level, HSE06 without spin–orbit coupling lay 0 to 1.1 eV above the measured optical gap.", "Coordinates of k are in the reciprocal axes of the conventional cell.", "The remaining notes are on the crystal's structure and ground state.", "Few compounds of Pa have been made, so a missing competing phase is likelier than usual.", "The gap in r²SCAN+rVV10 is typically 20 to 30% too narrow, by our tests.", "With spin–orbit coupling a gap in r²SCAN+rVV10 is usually too narrow, so it needn't be nearer the real one than the gap without."], "caution": "Some of these results are doubtful; see the notes after them.", "values": {"refractive_index_at_long_wavelengths": 2.8, "electronic_permittivity": 7.82, "refractive_index_at_589_nm": 3.11, "refractive_index_at_589_nm_by_polarisation": {"along b": 3.02, "along a": 3.03, "perpendicular to the ab plane": 3.28}, "birefringence_at_long_wavelengths": 0.19, "birefringence_at_589_nm": 0.252, "abbe_number": null, "onset_of_direct_absorption_at_1_per_μm_eV": 2.6, "onset_above_band_gap_eV": 0.81, "onset_of_direct_absorption_at_10_per_μm_eV": 2.88, "direct_absorption_at_589_nm_per_μm": 0, "efficiency_of_an_ideal_solar_cell_0.5_μm_thick_by_direct_absorption_percent": 8.5}, "structure": {"cell": {"a": 6.915, "b": 11.98, "c": 8.069, "beta": 106.55}, "sites": [["Tl", "2a", 0, 0, 0], ["Tl", "4g", 0, 0.3334, 0], ["Mg", "4h", 0, 0.1667, 0.5], ["Pa", "2d", 0, 0.5, 0.5], ["Se", "4i", 0.2331, 0, 0.7004], ["Se", "8j", 0.2333, 0.3333, 0.6994]], "relaxed_in": "r²SCAN+rVV10", "starting_structure": "a calculated one from the Alexandria database"}, "ground_state": {"method": "r²SCAN+rVV10", "program": "dft", "energy_above_hull_meV_per_atom": 0, "magnetic_order": "none"}, "notes_on_the_results": {"notes": ["Every transition is moved up by 0.66 eV, which makes the least direct gap 2.04 eV, as in HSE06. The band gap in HSE06 is 1.79 eV, and without phonons nothing is absorbed between the two.", "The transition across r²SCAN+rVV10's least direct gap, at the zone-boundary point k = (0, 0, 0.5), is forbidden or nearly so: its Kane energy 2|p|²/m is under 0.01 eV. The first transition at that point whose mean Kane energy is 1 eV or more lies 1.21 eV higher.", "Direct absorption that is under 1 per μm, but can still matter in a thick piece, begins at the least direct gap of 2.04 eV.", "The polarisations' onsets lie close together: their spread, from where one reaches 1 per μm to where all do, is 0.07 eV.", "Up to 9 eV, the mean ε₂, smoothed by 0.1 eV, has a peak of 14 at 5.2 eV.", "The mean index rises by 0.3781 from 656 to 486 nm, for an Abbe number of 5.6, which doesn't count, since the crystal absorbs at or near those wavelengths.", "Sunlight (AM1.5G) offers 19.9 mA/cm² above the band gap of 1.79 eV, of which a film 500 nm thick on a mirror, with no reflection at its front, absorbs 6.3 by direct transitions. With only the radiative loss of a perfect absorber with that gap, a film's efficiency would be 8.5%.", "Spin–orbit coupling, which is left out, narrows the least direct gap by 0.11 eV, and may move the onsets by as much."]}, "run_times": {"this_property": ["HSE06 single point with band energies (12 atoms, 48 k-points, bands at 4 k-points): 2.1 min on 16 vCPUs (AMD EPYC).", "r²SCAN+rVV10 single point with independent-particle optics (12 atoms, 48 k-points, 154 bands, k·p interpolation between the k-points): 4.4 min on 4 vCPUs (Intel Xeon).", "r²SCAN+rVV10 single point with independent-particle optics (12 atoms, 48 k-points, 1 k-point for the optics, 31 empty bands): 64 s on 4 vCPUs (Intel Xeon).", "Together these used 56 vCPU-minutes."]}}